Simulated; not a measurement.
{"film": "amorphous In–Zn oxide (In:Zn = 1:3)", "defect": "one added H", "series": "Added H atoms in amorphous In–Zn oxide (In:Zn = 1:3), from site to site", "method": "Plane-wave PAW DFT in our DFT code, at the one k-point (¼, ¼, ¼) and at the film's own fixed lattice. r²SCAN found the structures, with the middle of a smooth cutoff at 330 eV in the searches and then at 540 eV. HSE06, DD-PBE0 and HISS are single points at those structures, at 510 eV. DD-PBE0 has 1/ε∞ = 0.252 of exact exchange, by the film's calculated ε∞, and HISS is a double range-separated hybrid. An even number of electrons was relaxed without spin, and then tested for a lower magnetic state in r²SCAN, but in the hybrids only at saddles with a narrow gap. \"HSE06, relaxed\" is no single point, but has each structure converged again in HSE06. At each charge DFT relaxed starting structures about the site, and for a full shell that stayed there a learned potential proposed more. The lowest form at the site was taken, which needn't be the lowest in the cell. Where hops were searched, it then settled, step by step, into any lower minimum that it reaches with its electrons kept, either over less than 0.2 eV or, if that minimum is no hop away, by a way no higher than its lowest hop. Values are for the settled form unless they say otherwise. H was searched throughout one sphere, of radius 3.5 Å about an O, so its forms lie at different places. At +1 it's a hydroxyl. At −1 it was searched as H⁻ on metal, and separately as a hydroxyl beside two electrons that metals trap within 4.2 Å of the H, and a level takes the lower of those in each method unless it says otherwise. That second search mostly began by drawing two metals together as the O between them made way. It had no learned potential, hops or settling, so how fast its form arises is unknown, and charge 0 wasn't started from it. A formation energy has the Fermi level at the conduction edge, counts O from ½O₂ and H from ½H₂ at rest, and has Kumagai and Oba's correction for a charge's images. A level (q/q′) is the Fermi level at which those charges tie. Levels are counted from the same method's conduction edge in the perfect cell, with its atoms at rest, so a negative one is in the gap and a positive one in the band. That edge is at Γ, from a 2×2×2 mesh. Electrons that spread over more than a quarter of the atoms are the band's, and give no value. Atoms' shares and charges, lengths and harmonic wavenumbers are r²SCAN's. A free energy adds the ideal gas and three modes for each atom that comes or goes, and no other change in the film's vibrations or edges. To see whether the glass itself had relaxed, each full shell's form was undone, with any missing O put back in the best of up to 25 holes. A form one hop away wasn't, and may include such a gain. It's the end of one of the lowest few hops, and others may end lower. In, Ga and Zn count as bonded to O within 2.65, 2.35 and 2.5 Å, and to H within 2.45, 2.2 and 2.25. A bond to O is broken or made if it passes that by 0.15 Å on both sides. Coordinates are in Å from the O, the vacant site, the H or the middle of two H.", "film's_making": "The film is modelled by 7 cubic, periodic and stoichiometric cells of 153 atoms, with no surface and no hydrogen of their own. A learned potential cooled each from a melt, at 30 K/ps from 1,900 to 700 K, at no pressure. Most compositions were cooled more slowly, but those like this one then tend to crystallise. 3 more of this film's cells were dropped for beginning to crystallise. r²SCAN relaxed the cells to zero pressure, though a cube keeps a shear stress of about 1 GPa, and aged them: it put a vacancy (neutral, and +2) or a proton at each O, or a hydride beside each metal atom, relaxed, undid that and relaxed again, and kept any form that was over 0.04 eV lower with no O–O or metal–metal bond. A wider search can still find lower ones. A sputtered or ALD film isn't made so, and its structure may differ.", "known_errors": "At 34 sites r²SCAN's search was repeated with twice the effort and another seed. Of their 60 forms, 49 kept their energy within 0.05 eV. Seven came out lower, by up to 0.4 eV (about 30% of r²SCAN's gap), and four higher, by up to 0.75. Forms in five compositions were relaxed again in cells eight times as large, in r²SCAN at the lower cutoff and with no new search. Some bare vacancies then gave their electrons to the band, and fell by 0.4 to 1.5 eV (30% of r²SCAN's gap or more), so the small cell can hold forms that a film wouldn't. They were all three neutral ones whose filled level lay within 0.3 eV of the conduction edge, three of 13 from there to 0.7, and seven of nine at +1 within 0.6, but none of 13 deeper forms. With electrons kept at the defect, 39 levels moved by 0.05 eV (root mean square; 4% of that gap), and 81 formation energies by 0.06, but 20 others, in which more than five atoms move over 0.5 Å, by 0.18 (15%). At the same structures, 16 r²SCAN levels differed in VASP by 0.04 eV, and 40 formation energies by 0.07 (root mean squares; 3 and 5% of the gap). From each method's conduction edge, 29 levels lay on average 0.57 eV higher in r²SCAN than in the RPA with G₀W₀'s edge, and 0.40 higher in HSE06 (19 and 14% of G₀W₀'s gap). DD-PBE0's and HISS's differed from the RPA's by 2 and 5% of it (root mean squares), though their gaps are 17% wider. Those tests were made before the hydroxyl was searched at −1. With about twice the starts its energy stayed within 0.05 eV at 17 of 24 sites, fell at six, by up to 0.3 eV (about 25% of r²SCAN's gap), and rose at one, by 0.4. A site then also starts from the whole cell's other minima, which lowered about one in eight, by a median of 0.3 eV and up to 1.2. Others may be missed by as much. In cells eight times as large, 20 forms with two electrons trapped beside one H were relaxed again too. Five of the nine whose filled level lay over r²SCAN's conduction edge or within 0.3 eV of it gave them to the band, but none of 11 deeper ones. With their electrons kept, their levels moved by 0.05 eV (root mean square; 3% of r²SCAN's gap). With the hydroxyl, 13 r²SCAN levels differed in VASP by 0.02 eV (2% of the gap), and 11 lay on average 0.57 eV over the RPA's, HSE06's 0.36 over, DD-PBE0's 0.04 under and HISS's 0.06 over (19, 12, 1 and 2% of G₀W₀'s gap). The correction for images puts its whole charge at the H, which by a model of two point charges lowers its level by about 0.02 eV.", "lab_check": "We found no measured thermodynamic level or formation energy of this defect in an amorphous film, so those and their trends with composition are unchecked. r²SCAN and HSE06 make H a shallow donor in crystalline ZnO, In₂O₃ and β-Ga₂O₃, as H or muonium is observed to be, while DD-PBE0 and HISS put its (+1/−1) level 0.3 eV under β-Ga₂O₃'s conduction edge. In dense amorphous InGaZnO₄ each method makes the lowest H⁺ stabler than the lowest H⁻ up to the conduction edge, in all eight cells, and in HSE06 no neutral atom was stable at any of 58 sites, as measured carriers and muons imply. A hydroxyl beside two trapped electrons, which was searched after that check, is stabler than the cell's lowest H⁺ at the edge in one of them in DD-PBE0 and HISS, and in none in r²SCAN or HSE06. With no bar set, H⁻'s filled level there (at the 50 or so sites where it stood out from the valence band) was on average 27% shallower in HSE06 than a measured state that grows with H but may be OH's, and 3 to 6% deeper in HISS and DD-PBE0. Five of hydrogen's harmonic wavenumbers in crystalline ZnO and In₂O₃ were 5.3% from measured ones in r²SCAN (root mean square, with the stretches' anharmonicity taken out), which just misses our bar of 5%. HSE06's gap of amorphous InGaZnO₄ is 21% under measured ones, and DD-PBE0's and HISS's are 8 to 9% over.", "cell": {"atoms": "In18 Zn54 O81", "side_Å": 12.36, "film's_density_g/cm³": 6.03}, "site": "cell 4, site 77, an O that was chosen at random, apart from its cell's others", "cell's_gap_eV": {"r²SCAN": 1.01, "HSE06": 2.14, "DD-PBE0": 2.85, "HISS": 3.04, "HSE06, relaxed": 2.18}, "calculated_static_permittivity_in_the_correction": 13.3, "charges": [{"charge": "+1", "starting_structures": "57, of which 15 went to another place or bonding", "hydrogen_is": "a hydroxyl", "hydrogen": [{"nearest_O_Å": 1.033, "next_O_Å": 1.47, "between_those_O_Å": 2.49, "nearest_O's_metals": "Zn at 1.99 Å (4 O), Zn at 1.99 Å (4 O), Zn at 1.99 Å (4 O)", "Bader_charge_e": 0.63}], "from_the_chosen_site_Å": 2.72, "film's_change": {"furthest_move": "O by 1.74 Å", "move_over_0.5_Å": "5 O and 3 Zn", "bonds_broken": "9 Zn–O", "bonds_made": "1 In–O and 7 Zn–O"}, "atoms_within_3.5_Å_xyz": "H 0.00 0.00 0.00; O 0.66 -0.23 -0.76; O -0.93 0.58 0.98; Zn -0.45 0.28 -2.34; Zn 0.32 -2.16 -1.07; Zn 0.55 1.60 1.81; Zn 2.45 0.41 -0.18; O 1.29 -1.84 1.45; In -2.57 1.47 0.08; Zn -1.76 -0.43 2.39; O -2.35 0.71 -1.94; O -0.84 -1.58 -2.69; O 2.66 1.08 1.75", "H's_wavenumbers_cm⁻¹": [2404, 1318, 1123], "formation_energy_eV": {"r²SCAN": -1.11, "HSE06": -0.93, "DD-PBE0": -0.62, "HISS": -0.6, "HSE06, relaxed": -0.9}, "of_which_the_images'_correction_in_r²SCAN_eV": 0.07}, {"charge": "0", "searched_without": "any start from the hydroxyl beside trapped electrons, which with one electron may be a form too, and the lowest", "starting_structures": "2, of which 1 gave electrons to the conduction band", "hydrogen_is": "H on metal", "hydrogen": [{"nearest_O_Å": 2.481, "its_metals": "Zn at 1.71 Å (4 O), Zn at 2.13 Å (4 O)", "Bader_charge_e": -0.2}], "from_the_chosen_site_Å": 2.43, "film's_change": {"furthest_move": "O by 0.84 Å", "move_over_0.5_Å": "1 O and 1 Zn", "bonds_broken": "1 Zn–O", "bonds_made": "1 Zn–O"}, "formation_energy_eV": {"r²SCAN": 2.01, "HSE06": 2.42, "DD-PBE0": 2.43, "HISS": 2.59}}, {"charge": "−1", "searched_as": "H⁻ on metal", "starting_structures": "41, of which 7 went to another place or bonding and 18 gave electrons to the conduction band", "hydrogen_is": "H on metal", "hydrogen": [{"nearest_O_Å": 2.456, "its_metals": "Zn at 1.72 Å (3 O), Zn at 1.83 Å (4 O)", "Bader_charge_e": -0.44}], "from_the_chosen_site_Å": 3.96, "film's_change": {"furthest_move": "Zn by 0.84 Å", "move_over_0.5_Å": "1 Zn and 1 O", "bonds_broken": "1 Zn–O", "bonds_made": "1 Zn–O"}, "atoms_within_3.5_Å_xyz": "H 0.00 0.00 0.00; Zn 0.19 0.79 -1.52; Zn 1.79 -0.01 0.38; O -2.45 0.06 -0.07; Zn 0.51 -2.21 -1.01; O 1.50 1.89 -0.60; Zn -1.76 1.85 0.34; O 1.59 -1.97 0.63; O 1.29 -0.78 -2.23; O -1.40 -2.13 -1.39; O -0.77 1.96 2.08; Zn -2.23 -0.42 -1.98; Zn -1.54 0.21 2.63; O 2.10 0.51 2.23; Zn -2.28 -2.12 0.37; O -1.34 1.41 -2.60; Zn 1.17 2.20 2.18; Zn 1.32 -1.18 2.97", "H's_wavenumbers_cm⁻¹": [1265, 1007, 697], "highest_filled_Kohn–Sham_level_with_over_8%_on_H,_where_near_or_over_the_valence_edge_eV": {"r²SCAN": -0.55, "HSE06": -1.48, "DD-PBE0": -2.18, "HISS": -2.24, "HSE06, relaxed": -1.52}, "formation_energy_eV": {"r²SCAN": 1.57, "HSE06": 1.44, "DD-PBE0": 1.12, "HISS": 1.1, "HSE06, relaxed": 1.41}, "of_which_the_images'_correction_in_r²SCAN_eV": 0.09, "a_lower_form_one_hop_away": {"hop": "H moves among the metals", "barrier_in_r²SCAN_eV": 0.82, "formation_energy_eV": {"r²SCAN": 1.51, "HSE06": 1.32, "DD-PBE0": 1.0, "HISS": 0.92, "HSE06, relaxed": 1.29}}, "to_add_for_a_free_energy_eV": {"for its H, against 0.05 bar of H₂": {"100 °C": 0.3}}}, {"charge": "−1", "searched_as": "a hydroxyl beside two trapped electrons", "starting_structures": "94, of which 64 gave electrons to the conduction band, 18 went to another place or bonding and 3 trapped their charge elsewhere in the film", "hydrogen_is": "a hydroxyl", "hydrogen": [{"nearest_O_Å": 0.985, "next_O_Å": 1.67, "between_those_O_Å": 2.59, "nearest_O's_metals": "Zn at 1.97 Å (4 O), Zn at 2.17 Å (5 O), Zn at 2.37 Å (5 O)", "Bader_charge_e": 0.6}], "trapped_electrons": {"of_the_highest_filled_level": "In with 4 O has 20% (and gains 0.75 e), Zn with 3 O has 8% (and gains 0.20 e), Zn with 4 O has 7% (and gains 0.15 e)", "closest_of_those_metals": "In–Zn at 2.70 Å, against 3.00 in the perfect film"}, "from_the_chosen_site_Å": 3.49, "film's_change": {"furthest_move": "O by 2.66 Å", "move_over_0.5_Å": "2 O, 1 Zn and 1 In", "bonds_broken": "1 In–O and 5 Zn–O", "bonds_made": "2 Zn–O"}, "atoms_within_3.5_Å_xyz": "H 0.00 0.00 0.00; O 0.70 -0.04 0.69; O -1.35 0.64 -0.73; Zn -0.34 0.89 2.07; Zn -1.29 -2.04 -0.34; Zn -0.77 2.42 -0.19; O -0.41 -1.66 -2.00; Zn 2.70 0.33 -0.10; Zn -1.26 0.05 -2.60; Zn 1.51 -1.86 -1.67; Zn 1.20 1.48 -2.41; O 2.67 -1.63 -0.15; O 0.23 2.73 1.53; O 2.25 2.19 -1.01; Zn 2.17 -0.67 2.44; Zn -3.22 1.03 -0.51; O -0.11 -3.46 0.42", "H's_wavenumbers_cm⁻¹": [3265, 948, 818], "trapped_electrons'_Kohn–Sham_level_eV": {"r²SCAN": 0.12, "HSE06": -0.37, "DD-PBE0": -1.01, "HISS": -0.75, "HSE06, relaxed": -0.51}, "formation_energy_eV": {"r²SCAN": 2.23, "HSE06": 2.06, "DD-PBE0": 1.76, "HISS": 1.91, "HSE06, relaxed": 2.02}, "of_which_the_images'_correction_in_r²SCAN_eV": 0.07, "to_add_for_a_free_energy_eV": {"for its H, against 0.05 bar of H₂": {"100 °C": 0.43}}, "relaxed_at_+1,_in_r²SCAN_at_the_lower_cutoff": {"over_the_form_given_at_+1_eV": 0.39, "film's_furthest_atom_from_its_first_place_Å": 0.83}}], "level_(+1/−1)_from_the_conduction_edge_eV": {"r²SCAN": 1.34, "HSE06": 1.18, "DD-PBE0": 0.87, "HISS": 0.85, "HSE06, relaxed": 1.15}, "that_level_with_each_form_at_−1_eV": {"searched as H⁻ on metal": {"r²SCAN": 1.34, "HSE06": 1.18, "DD-PBE0": 0.87, "HISS": 0.85, "HSE06, relaxed": 1.15}, "searched as a hydroxyl beside two trapped electrons": {"r²SCAN": 1.67, "HSE06": 1.49, "DD-PBE0": 1.19, "HISS": 1.25, "HSE06, relaxed": 1.46}}, "that_level_with_the_lower_forms_one_hop_away_eV": {"r²SCAN": 1.31, "HSE06": 1.12, "DD-PBE0": 0.81, "HISS": 0.76, "HSE06, relaxed": 1.09}, "stable_charge_at_the_conduction_edge,_before_any_hop": {"r²SCAN": "+1", "HSE06": "+1", "DD-PBE0": "+1", "HISS": "+1", "HSE06, relaxed": "+1"}, "those_methods_agree_on_it": true, "notes": ["At charge +1, the film doesn't go back once the defect is undone, but in r²SCAN stays 0.25 eV over where it began.", "At charge 0, in relaxed HSE06, the electrons lie in the conduction band, so there is no value.", "At charge 0, the program warns of gap_may_close in relaxed HSE06.", "At charge 0, relaxing in HSE06 led to another structure, with a move of 1.5 Å, so that has no value.", "In the first form at −1, it settled outside the places or the bonding that were searched, and the values are for where it went.", "In the first form at −1, the film doesn't go back once the defect is undone, but in r²SCAN stays 0.16 eV over where it began.", "In the second form at −1, in r²SCAN, the highest filled level lies over the conduction edge or within 0.3 eV of it, so in a larger cell the band may take its electrons.", "In the second form at −1, the film doesn't go back once the defect is undone, but in r²SCAN stays 0.16 eV over where it began."], "note_on_the_runs": "A run of rough relaxations has up to four, with the time of all and the steps of the longest.", "run_times": ["rough r²SCAN relaxations of a search, in our DFT code, 29 runs (153 to 154 atoms): 34 to 614 s each on 8 vCPUs (AMD EPYC).", "relaxations with a learned potential, and not DFT, 2 runs (154 atoms): 3 to 4 s each on one shared H100.", "rough r²SCAN relaxations of a search, in our DFT code, 29 runs (153 to 154 atoms): 102 to 2,004 s each on 4 vCPUs (AMD EPYC, Intel Xeon).", "r²SCAN relaxation and single point, in our DFT code, 7 runs (153 to 154 atoms): 134 to 476 s each on 8 vCPUs (AMD EPYC, Intel Xeon).", "single points in HSE06, DD-PBE0, HISS, with the search for lower states, in our DFT code (154 atoms): 39 s on one H100.", "HSE06 relaxation and single point, in our DFT code (154 atoms): 21 s on one H100.", "r²SCAN force constants by finite differences, in our DFT code, 3 runs (154 atoms): 158 to 939 s each on 8 vCPUs (AMD EPYC, Intel Xeon).", "single points in HSE06, DD-PBE0, HISS, with the search for lower states, in our DFT code, 3 runs (153 to 154 atoms): 34 to 62 s each on one H200.", "HSE06 relaxation and single point, in our DFT code, 3 runs (153 to 154 atoms): 17 to 47 s each on one H200.", "the molecule H₂ in each method, in our DFT code (2 atoms): 55 s on one H200.", "single points in HSE06, DD-PBE0, HISS, with the search for lower states, in our DFT code (154 atoms): 2,443 s on 16 vCPUs (Intel Xeon).", "HSE06 relaxation and single point, in our DFT code (154 atoms): 1,537 s on 16 vCPUs (Intel Xeon).", "rough r²SCAN relaxations of a search, in our DFT code (153 atoms): 7 s on one H200.", "r²SCAN relaxation and single point, in our DFT code (153 atoms): 16 s on one H200.", "single points in r²SCAN, HSE06, DD-PBE0, HISS, with the search for lower states, in our DFT code (153 atoms): 109 s on one H200.", "single points in HSE06, with the search for lower states, in our DFT code (153 atoms): 31 s on one H200."]}